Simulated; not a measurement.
{"formula": "Rb2ZnMnF6", "space_group": "Fm-3m", "property": "relaxed structure and formation energy", "method": {"name": "r²SCAN+U (U = 1.7 eV on Mn)", "program": "dft", "known_error": "On oxides and halides with a U in our tests, it missed measured formation enthalpies by 0.03 eV per atom and volumes by 1% on average. Its competing phases and elements may have used any of our builds. Put on one zero, their energies agreed within 0.13 meV per atom in nine of ten, but about one magnetic run in fifty ended in another state."}, "notes": ["A learned potential took the relaxation's first steps, and DFT finished it. No distortion of lower symmetry was looked for, except any that an order of spins or orbitals brings, so the crystal may be unstable against one.", "The hull is built from a list of measured and predicted phases of these elements, in the same method. Most of those were relaxed by a learned potential and then loosely by DFT, which in a few left the potential's cell as it was.", "The energies of the metals with a U, and of O₂, F₂ and Cl₂, each have a shift that is fitted to measured formation enthalpies.", "In our tests on fluorides of Cr and Co, the method favoured the metal's higher valence by about 0.2 eV per metal atom, which bears on the energy above the hull.", "The formation energy is relative to bcc Rb, hcp Zn, Mn's fitted energy and F₂'s fitted energy.", "Our list of phases has no other structure of this formula, so none was compared.", "Its gap is called direct or indirect in the zone of the magnetic cell, which is twice as large as the crystal's primitive cell and folds its bands.", "In our tests on five chlorides and bromides, the gap in r²SCAN with a U was up to 1.5 eV too narrow. We have tested no fluoride, whose gap may be several eV too narrow.", "r²SCAN+U can choose the wrong magnetic order, or give one to a crystal that really has none."], "structure": {"cell": {"a": 8.345}, "sites": [["Rb", "8c", 0.25, 0.25, 0.25], ["Zn", "4a", 0, 0, 0], ["Mn", "4b", 0.5, 0.5, 0.5], ["F", "24e", 0.2453, 0, 0]], "relaxed_in": "r²SCAN+U (U = 1.7 eV on Mn)", "before_relaxation": {"source": "a calculated one from the Alexandria database", "space_group": "Fm-3m", "cell": {"a": 8.493}, "sites": [["Rb", "8c", 0.25, 0.25, 0.25], ["Zn", "4a", 0, 0, 0], ["Mn", "4b", 0.5, 0.5, 0.5], ["F", "24e", 0.2461, 0, 0]]}}, "values": {"formation_energy_eV_per_atom": -2.938, "energy_above_hull_meV_per_atom": 0, "band_gap_eV": 3.74, "gap_is_direct": true, "least_direct_gap_eV": 3.74, "density_g_per_cm3": 4.63, "volume_Å3_per_atom": 14.53, "magnetic_order": "antiferromagnetic", "kind_of_order_is_decided_in_this_method": true, "net_moment_μB_per_formula_unit": 0.0, "dimensions_of_bonding": 3, "is_polar": false, "nearest_neighbours_Å": {"Zn–F": 2.05, "Mn–F": 2.13, "Rb–F": 2.95}, "neighbours": {"Rb": "12 F at 2.95 Å [RbF₁₂ cuboctahedron]", "Zn": "6 F at 2.05 Å [ZnF₆ octahedron]", "Mn": "6 F at 2.13 Å [MnF₆ octahedron]", "F": "1 Zn at 2.05 Å, 1 Mn at 2.13 Å (Zn–F–Mn 180°) and 4 Rb at 2.95 Å"}, "shortest_distances_of_other_pairs_Å": {"Rb–Zn": 3.61, "Rb–Mn": 3.61}, "lowest_mixture_of_other_formulas": [{"formula": "Rb3Zn2MnF9", "space_group": "P-3m1", "share_of_atoms": 0.5, "formation_energy_eV_per_atom": -2.901, "structure_is_from": "Alexandria"}, {"formula": "Rb3ZnMn2F9", "space_group": "P-3m1", "share_of_atoms": 0.5, "formation_energy_eV_per_atom": -2.972, "structure_is_from": "Alexandria"}], "energy_above_that_mixture_meV_per_atom": -1}, "notes_on_the_results": {"notes": ["Through its 6 F, Zn shares corners with 6 Mn. Through its 6 F, Mn shares corners with 6 Zn. That count leaves out Rb.", "The relaxed crystal is itself among the listed phases, one from Alexandria.", "Occupations of the d shells' natural orbitals, out of 1 for each spin, with U = 1.7 eV on Mn: Mn, majority 1.00 × 3, 0.99 × 2 and minority 0.07 × 2, 0.03 × 3."]}, "run_times": {"relaxation_and_ground_state": ["The learned potential PET-OMat, first guess at the structure, which DFT may not use (10 atoms): 7 s on 4 vCPUs (AMD EPYC).", "r²SCAN+U single point, 6 runs (spin-polarised): from 7 s (10 atoms, 4×4×4 k-mesh, light settings) to 12 s (10 atoms, 432 k-points) on 4 vCPUs, summing to 57 s.", "r²SCAN+U single point (20 atoms, 216 k-points, spin-polarised): 17 s on 16 vCPUs (Intel Xeon).", "r²SCAN+U relaxation (10 atoms, 4×4×4 k-mesh, spin-polarised, 5 steps): 9 s on 4 vCPUs (AMD EPYC).", "r²SCAN+U single point with band energies, 2 runs (20 atoms, 216 k-points, spin-polarised): 18 s (bands at 19 k-points) and 33 s (bands at 65 k-points) on 16 vCPUs (Intel Xeon).", "Together these used 23 vCPU-minutes."]}}